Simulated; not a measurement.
{"formula": "LaMn2Ir3", "space_group": "P6/mmm", "property": "Bader charges", "method": {"name": "r²SCAN, with Bader's analysis of the density", "program": "our DFT code", "known_error": "In our tests on over 100 crystals, our DFT code's and VASP's mean charges of an element differed by 0.01 e in the median, and by about 0.3 e at most, in perchlorates, where our DFT code's match a calculation with all the electrons."}, "notes": ["A Bader charge is not an oxidation state: in a salt it's usually smaller, and in an alloy it also counts how the atoms share the space.", "Our own script averages the atoms' charges, and gives any maximum of the density on a bond between two like atoms of a non-metal or metalloid to those atoms.", "Electrons between the atoms, as in an electride, count as an atom's unless the density has a maximum there.", "The values leave out spin–orbit coupling.", "The remaining notes are on the crystal's structure and ground state.", "r²SCAN can give a metal moments that are too large, or that the real one lacks, and can choose the wrong order.", "r²SCAN's large moments on Mn made several metals' volumes over 5% too large in our tests."], "structure": {"cell": {"a": 5.478, "c": 4.036}, "sites": [["La", "1a", 0, 0, 0], ["Mn", "2c", "1/3", "2/3", 0], ["Ir", "3g", 0.5, 0, 0.5]], "relaxed_in": "r²SCAN", "starting_structure": "a calculated one from the Alexandria database"}, "values": {"mean_charges_e": {"La": 1.62, "Mn": 0.7, "Ir": -1.0}, "mean_basin_volumes_Å3": {"La": 20.2, "Mn": 11.1, "Ir": 20.9}}, "ground_state": {"method": "r²SCAN", "program": "our DFT code", "energy_above_hull_meV_per_atom": 55, "magnetic_order": "ferromagnetic"}, "run_times": {"this_property": ["Our DFT code, r²SCAN single point with Bader charges (6 atoms, 1,200 k-points, spin-polarised): 59 s on 4 vCPUs (AMD EPYC)."]}}